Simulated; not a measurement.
{"formula": "Cs2NaNpF6", "space_group": "Fm-3m", "property": "electric field gradients and quadrupole couplings", "method": {"name": "r²SCAN+U (U = 1 eV on Np)", "program": "dft", "known_error": "In our tests on 74 crystals, none a known magnet or with a U, 83 quadrupole couplings lay typically 10% from the measured ones, but small ones can be far off, and in four salts with nearly degenerate d orbitals Fe's Mössbauer splittings were mostly 1.6 to 3 times too large."}, "notes": ["The gradients are for atoms at rest. Vzz is the tensor's principal value of largest size. A coupling is the size of eQVzz/h, for the isotope's tabulated quadrupole moment Q (Stone, IAEA, INDC(NDS)-0833, 2021).", "Spin–orbit coupling is left out, which can move the gradients at and beside Np. In our tests it moved some heavy elements' by next to nothing, and Bi's in Bi₂Se₃ by over half.", "The gradients are those of the magnetic state, whose order, uneven filling of the orbitals or slight distortion can give a site a gradient or an asymmetry that the structure's symmetry forbids. Where it makes a site's atoms differ, the largest is given. An NQR line leaves out the hyperfine field of that order, which would split it.", "The remaining notes are on the crystal's structure and ground state.", "The ground state's moments on neptunium are the spins alone, without the orbital moments that spin–orbit coupling brings. The real moments on neptunium, and their order, may be quite different, or they may vanish.", "With spin–orbit coupling a gap in r²SCAN+U is usually too narrow, so it needn't be nearer the real one than the gap without.", "r²SCAN+U can choose the wrong magnetic order, or give one to a crystal that really has none."], "caution": "The crystal's structure or ground state is in some doubt; see the notes after the results.", "structure": {"cell": {"a": 9.224}, "sites": [["Cs", "8c", 0.25, 0.25, 0.25], ["Na", "4a", 0, 0, 0], ["Np", "4b", 0.5, 0.5, 0.5], ["F", "24e", 0.25, 0, 0]], "relaxed_in": "r²SCAN+U (U = 1 eV on Np)", "starting_structure": "a calculated one from the Alexandria database"}, "values": {"sites": {"Cs": {"Vzz_1e21_V_per_m2": 0.33, "asymmetry": 0.0, "isotope": "133Cs", "quadrupole_coupling_size_MHz": 0.027, "highest_NQR_line_MHz": 0.006}, "Na": {"Vzz_1e21_V_per_m2": 0.046, "asymmetry": 0.0, "isotope": "23Na", "quadrupole_coupling_size_MHz": 0.115, "highest_NQR_line_MHz": 0.057}, "Np": {"Vzz_1e21_V_per_m2": null}, "F": {"Vzz_1e21_V_per_m2": 0.93, "asymmetry": 0.23, "Vzz_axis": "at 13° to its shortest bond (to Na)"}}}, "ground_state": {"method": "r²SCAN+U", "program": "dft", "energy_above_hull_meV_per_atom": 6, "magnetic_order": "ferromagnetic", "kind_of_order_is_decided_in_this_method": false}, "notes_on_the_results": {"notes": ["In 10²¹ V/m², Vzz comes out as −20.6 (asymmetry 0.00) at Np. That isn't given as a value, since the f shell may be partly filled, and this calculation can't be relied on for which of its orbitals are filled.", "By Löwdin's projections, F's p orbital along the axis of Vzz holds 1.86 electrons, and the two across it 1.88 each on average. These counts move charge from anions to cations, so they compare only between sites with like neighbours, and to about 0.03 electron. In our tests an imbalance of under 0.2 electron followed the gradient poorly.", "The remaining notes are on the crystal's structure and ground state.", "The magnetic order is undecided, since the lowest states are too close to rank with confidence.", "The gap depends on the order: in r²SCAN+U and on the same k-points, another state, with opposed spins and no net moment, has a gap that is 0.07 eV wider.", "An order of the f orbitals strains the crystal by up to 0.9% and shifts atoms by up to 0.05 Å, which is averaged out in the structure that is given.", "The electrons with a U may settle in several states, and this is the lowest that a search found in this cell."]}, "run_times": {"this_property": ["r²SCAN+U single point with electric field gradients (10 atoms, 6×6×6 k-mesh, spin-polarised): 59 s on 4 vCPUs (Intel Xeon).", "r²SCAN+U single point (10 atoms, 6×6×6 k-mesh, spin-polarised): 78 s on 4 vCPUs (Intel Xeon).", "Together these used 9.1 vCPU-minutes."]}}